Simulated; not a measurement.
{"formula": "ZnGaAlTe2Se2", "space_group": "P1", "property": "infrared spectrum", "method": {"name": "r²SCAN+rVV10, from the harmonic vibrations at Γ and the Born charges, with the response to a field in r²SCAN", "program": "dft", "known_error": "In our tests of r²SCAN on 200 measured infrared and Raman lines of 41 crystals, half of the frequencies were within 1.6% and nine in ten within 7%, soft ones worst, but no intensity was compared with a measurement."}, "notes": ["By symmetry, the optical modes are 18A, seen in both Raman and infrared spectra.", "Only a few kinds of bond are examined in naming a mode's motion, so it may also stretch others.", "The lines are at their harmonic, transverse frequencies. Stability away from Γ wasn't calculated. Intensities are areas, averaged over directions and for a mole of the formula as it's written. A relative one has the largest as 100. Only the main shares of the kinetic energy are given.", "The values leave out spin–orbit coupling.", "The remaining notes are on the crystal's structure and ground state.", "The gap in r²SCAN+rVV10 is typically 20 to 30% too narrow, by our tests.", "With spin–orbit coupling a gap in r²SCAN+rVV10 is usually too narrow, so it needn't be nearer the real one than the gap without."], "caution": "Some of these results are doubtful; see the notes after them.", "values": {"infrared_active_lines": 18, "strongest_line_cm-1": 324, "its_intensity_km_per_mol": 315, "total_intensity_km_per_mol": 1626, "highest_polar_longitudinal_frequency_cm-1": 371, "lines": [{"frequency_cm-1": 70, "symmetry": "A", "relative_intensity": 1, "raman_active": true, "kinetic_energy": "Te 50%, Zn 21%, Se 18%"}, {"frequency_cm-1": 72, "symmetry": "A", "relative_intensity": 1, "raman_active": true, "kinetic_energy": "Te 38%, Se 26%, Zn 25%"}, {"frequency_cm-1": 90, "symmetry": "A", "relative_intensity": 0, "raman_active": true, "kinetic_energy": "Te 43%, Zn 29%, Se 16%"}, {"frequency_cm-1": 97, "symmetry": "A", "relative_intensity": 0, "raman_active": true, "kinetic_energy": "Te 54%, Se 19%"}, {"frequency_cm-1": 98, "symmetry": "A", "relative_intensity": 0, "raman_active": true, "kinetic_energy": "Se 37%, Te 30%, Ga 19%"}, {"frequency_cm-1": 112, "symmetry": "A", "relative_intensity": 13, "raman_active": true, "kinetic_energy": "Se 54%, Ga 22%, Te 20%"}, {"frequency_cm-1": 123, "symmetry": "A", "relative_intensity": 0, "raman_active": true, "kinetic_energy": "Se 59%, Te 39%"}, {"frequency_cm-1": 158, "symmetry": "A", "relative_intensity": 3, "raman_active": true, "kinetic_energy": "Te 54%, Se 32%"}, {"frequency_cm-1": 175, "symmetry": "A", "relative_intensity": 9, "raman_active": true, "kinetic_energy": "Te 39%, Se 33%, Zn 24%"}, {"frequency_cm-1": 178, "symmetry": "A", "relative_intensity": 21, "raman_active": true, "kinetic_energy": "Zn 37%, Te 33%, Se 25%"}, {"frequency_cm-1": 186, "symmetry": "A", "relative_intensity": 29, "raman_active": true, "kinetic_energy": "Zn 47%, Se 45%"}, {"frequency_cm-1": 200, "symmetry": "A", "relative_intensity": 65, "raman_active": true, "kinetic_energy": "Ga 55%, Te 28%"}, {"frequency_cm-1": 206, "symmetry": "A", "relative_intensity": 9, "raman_active": true, "kinetic_energy": "Zn 43%, Se 38%"}, {"frequency_cm-1": 226, "symmetry": "A", "relative_intensity": 40, "raman_active": true, "kinetic_energy": "Ga 58%, Se 34%", "motion": "stretches Ga–Se"}, {"frequency_cm-1": 231, "symmetry": "A", "relative_intensity": 50, "raman_active": true, "kinetic_energy": "Ga 56%, Se 41%", "motion": "stretches Ga–Se"}, {"frequency_cm-1": 314, "symmetry": "A", "relative_intensity": 90, "raman_active": true, "kinetic_energy": "Al 86%"}, {"frequency_cm-1": 324, "symmetry": "A", "relative_intensity": 100, "raman_active": true, "kinetic_energy": "Al 84%", "motion": "stretches Al–Se"}, {"frequency_cm-1": 356, "symmetry": "A", "relative_intensity": 84, "raman_active": true, "kinetic_energy": "Al 82%", "motion": "stretches Al–Se"}]}, "structure": {"cell": {"a": 5.723, "b": 5.797, "c": 6.937, "alpha": 113.61, "beta": 113.95, "gamma": 90.07}, "sites": [["Zn", "1a", 0, 0, 0], ["Ga", "1a", 0.2709, 0.7668, 0.4972], ["Al", "1a", 0.4984, 0.5383, 0.9952], ["Te", "1a", 0.1018, 0.1502, 0.7266], ["Te", "1a", 0.8674, 0.3909, 0.2687], ["Se", "1a", 0.3927, 0.8989, 0.2526], ["Se", "1a", 0.6297, 0.6305, 0.741]], "relaxed_in": "r²SCAN+rVV10", "starting_structure": "a calculated one from the Open Quantum Materials Database"}, "ground_state": {"method": "r²SCAN+rVV10", "program": "dft", "energy_above_hull_meV_per_atom": 45, "magnetic_order": "none"}, "notes_on_the_results": {"notes": ["The second strongest line, at 314 cm⁻¹, is 90% as strong as the strongest, so a small error could make them change places.", "The Born charges, as means over directions and each element's atoms, are 2.05 for Zn, 2.60 for Ga, 2.46 for Al, −1.51 for Te and −2.05 for Se. A line's dipole needn't follow from the mean Born charges, since their principal values run from −2.10 to −0.71 for Te and from −2.68 to −1.18 for Se."]}, "run_times": {"this_property": ["r²SCAN+rVV10 finite-difference Γ-point phonons with their ground state (7 atoms, 96 k-points): 3.1 min on 16 vCPUs (Intel Xeon).", "r²SCAN DFPT permittivity and Born charges with their ground state (7 atoms, 96 k-points, further k-points of its own for the field's response): 99 s on 16 vCPUs (Intel Xeon).", "Together these used 77 vCPU-minutes."]}}